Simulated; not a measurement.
{"formula": "C13H16N4O2", "space_group": "P-1", "property": "refractive index and optical absorption", "method": {"name": "r²SCAN+rVV10 by independent particles, moved to HSE06's gap, without excitons, local fields, phonons or spin–orbit coupling", "program": "dft", "known_error": "In our tests on three crystals of molecules or rare-gas atoms the refractive index was 6 to 9% too high, partly because their relaxed cells are denser than the measured ones."}, "notes": ["Local fields, which are strong in a molecule or a molecular ion, would lower the index most along its bonds, and can halve the birefringence, though they hardly changed a carbonate's.", "The onsets rest on HSE06's gap, which is too narrow in such crystals, and leave out excitons, which lower a real edge and so take back much of that error, or reverse it. In our two tests, that gap lay 0.3 and 0.4 eV above the measured edge of absorption.", "Coordinates of k are in the reciprocal axes of the conventional cell.", "The remaining notes are on the crystal's structure and ground state.", "In a crystal of molecules, the gap in r²SCAN+rVV10 was typically 35 to 45% narrower than by G₀W₀ in our tests."], "structure": {"cell": {"a": 7.006, "b": 7.089, "c": 12.606, "alpha": 79.77, "beta": 80.28, "gamma": 85.14}, "sites": [["C", "2i", 0.0017, 0.1939, 0.3229], ["C", "2i", 0.0045, 0.6701, 0.3778], ["C", "2i", 0.0164, 0.2104, 0.8137], ["C", "2i", 0.0933, 0.6987, 0.2683], ["C", "2i", 0.1039, 0.2302, 0.2173], ["C", "2i", 0.1669, 0.6095, 0.8423], ["C", "2i", 0.1871, 0.2729, 0.5916], ["C", "2i", 0.1914, 0.7401, 0.6604], ["C", "2i", 0.2128, 0.1552, 0.7811], ["C", "2i", 0.2956, 0.1867, 0.6728], ["C", "2i", 0.2933, 0.6248, 0.2386], ["C", "2i", 0.3101, 0.1597, 0.1896], ["C", "2i", 0.3171, 0.7768, 0.5516], ["H", "2i", 0.0312, 0.1552, 0.9763], ["H", "2i", 0.0689, 0.1143, 0.3897], ["H", "2i", 0.0908, 0.5994, 0.4383], ["H", "2i", 0.1919, 0.758, 0.0575], ["H", "2i", 0.1684, 0.4598, 0.9965], ["H", "2i", 0.2526, 0.2989, 0.5064], ["H", "2i", 0.2401, 0.8668, 0.4912], ["H", "2i", 0.2986, 0.0895, 0.8435], ["H", "2i", 0.3165, 0.0384, 0.1458], ["H", "2i", 0.3669, 0.6417, 0.5227], ["H", "2i", 0.377, 0.1132, 0.2626], ["H", "2i", 0.3856, 0.4473, 0.9046], ["H", "2i", 0.3943, 0.272, 0.1359], ["H", "2i", 0.4478, 0.1455, 0.6507], ["H", "2i", 0.446, 0.8476, 0.5586], ["H", "2i", 0.5094, 0.4632, 0.2887], ["O", "2i", 0.3724, 0.5168, 0.3184], ["O", "2i", 0.3828, 0.6581, 0.1444], ["N", "2i", 0.0204, 0.328, 0.1349], ["N", "2i", 0.0607, 0.8239, 0.0788], ["N", "2i", 0.2523, 0.5128, 0.9246], ["N", "2i", 0.276, 0.6409, 0.7422]], "relaxed_in": "r²SCAN+rVV10", "starting_structure": "a measured one from the Crystallography Open Database"}, "values": {"refractive_index_at_long_wavelengths": 1.78, "electronic_permittivity": 3.17, "refractive_index_at_589_nm": 1.84, "refractive_index_at_589_nm_by_polarisation": {"at 22° from b": 1.53, "at 28° from a": 1.97, "at 26° from c": 1.98}, "birefringence_at_long_wavelengths": 0.4, "birefringence_at_589_nm": 0.452, "abbe_number": 18, "onset_of_direct_absorption_at_1_per_μm_eV": 3.67, "onset_above_band_gap_eV": 0.06, "onset_of_direct_absorption_at_10_per_μm_eV": 3.74, "direct_absorption_at_589_nm_per_μm": 0, "efficiency_of_an_ideal_solar_cell_0.5_μm_thick_by_direct_absorption_percent": 0.7}, "ground_state": {"method": "r²SCAN+rVV10", "program": "dft", "energy_above_hull_meV_per_atom": 127, "magnetic_order": "none"}, "notes_on_the_results": {"notes": ["Every transition is moved up by 0.76 eV, which makes the least direct gap 3.63 eV, as in HSE06. The band gap in HSE06 is 3.61 eV, and without phonons nothing is absorbed between the two.", "The transition across r²SCAN+rVV10's least direct gap, at the zone-boundary point k = (0, 0.5, 0), is forbidden or nearly so: its Kane energy 2|p|²/m is under 0.01 eV. The first transition at that point whose mean Kane energy is 1 eV or more lies 1.26 eV higher.", "Some polarisation reaches 1 per μm at 3.65 eV, and at 3.84 eV all of them do, a spread of 0.20 eV. The first polarisation lies at 39° from a and the last at 33° from b, 89° apart.", "Up to 11 eV, the mean ε₂, smoothed by 0.1 eV, has 7 peaks, of which the lowest in energy and the most prominent are 1.7 at 3.9 eV, 4.1 at 5.3 eV, 4.0 at 6.6 eV and 1.6 at 7.7 eV.", "The remaining notes are on the crystal's structure and ground state.", "Its volume ends 9% smaller than in the measured structure from which it began. The calculation leaves out thermal and zero-point expansion."]}, "run_times": {"this_property": ["HSE06 single point with band energies (70 atoms, 18 k-points, bands at 6 k-points): 34 s on 32 vCPUs (AMD EPYC).", "r²SCAN+rVV10 single point with independent-particle optics (70 atoms, 32 k-points, 16-point k-mesh for the optics, 256 bands, k·p interpolation between the k-points): 2.7 min on 16 vCPUs (Intel Xeon).", "r²SCAN+rVV10 single point with independent-particle optics (70 atoms, 32 k-points, 1 k-point for the optics, 95 empty bands): 24 s on 16 vCPUs (AMD EPYC).", "Together these used 67 vCPU-minutes."]}}